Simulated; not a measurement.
{"formula": "Y3PTe2", "space_group": "C2/m", "property": "surface energy and work function", "of": {"face": "(1 3 1)", "termination": "Y, with YPTe2 at 0.21 Å beneath it as cut"}, "method": {"name": "r²SCAN+rVV10 on a slab", "program": "dft", "known_error": "In our r²SCAN tests, work functions were 0.2 eV too low on average and up to 0.7 (37 faces of 16 crystals), and five elements' mean surface energies within 21% of measurement; compounds' are untested."}, "notes": ["The surface stress is rough: in our test on one face of a metal, it went from 0.8 to 1.9 N/m with the mesh and the thickness.", "The cut breaks 7.4 Y–Te (3.03 to 3.20 Å), 3.7 Y–P (2.79 Å) and 0.9 Y–Y (3.64 Å) bonds per nm², for the two new faces together.", "The slab is bare and stoichiometric. A learned potential (PET-OMat) chose its cut and starting positions, from which r²SCAN+rVV10 relaxed it. A reconstruction may have been missed, and no other thickness was tried.", "The values leave out spin–orbit coupling."], "structure": {"cell": {"a": 7.272, "b": 12.576, "c": 7.442, "beta": 108.98}, "sites": [["Y", "4i", 0.2875, 0, 0.7867], ["Y", "8j", 0.2473, 0.3209, 0.7811], ["P", "4g", 0, 0.332, 0], ["Te", "2a", 0, 0, 0], ["Te", "2d", 0, 0.5, 0.5], ["Te", "4h", 0, 0.1587, 0.5]], "relaxed_in": "r²SCAN+rVV10", "starting_structure": "a calculated one from the Alexandria database", "slab": {"atoms": 48, "thickness_A": 12.0, "surface_cell": {"a": 9.52, "b": 11.98, "gamma": 70.7}}}, "values": {"surface_energy_J_per_m2": 0.72, "work_function_eV": 3.0, "tensile_surface_stress_averaged_over_directions_N_per_m": 1.4, "outer_atoms_move_out_from_slab_middle_A": {"Y": -0.37}}, "ground_state": {"method": "r²SCAN+rVV10", "program": "dft", "energy_above_hull_meV_per_atom": 12, "magnetic_order": "none"}, "run_times": {"this_property": ["The learned potential PET-OMat, first guess at the structure, which DFT may not use (12 atoms): 10 s on 4 vCPUs (Intel Xeon).", "The learned potential PET-OMat, screening and relaxations of candidate slabs, 3 runs (at most 112 atoms): from 39 s (1 face) to 3.9 min (17 faces) on 16 vCPUs, summing to 5.3 min.", "r²SCAN+rVV10 relaxation in a fixed cell, 3 runs (48 atoms, cell with vacuum, 5 steps): from 44 s (15 k-points) to 62 s (16 k-points) on 16 vCPUs (AMD EPYC), summing to 2.7 min.", "r²SCAN+rVV10 single point, 6 runs: from 39 s (12 atoms, 770 k-points) to 1.9 min (48 atoms, 40 k-points, cell with vacuum) on 16 vCPUs (AMD EPYC), summing to 6.2 min.", "Together these used 3.8 vCPU-hours.", "These runs were for 3 cuts of its faces together."]}}